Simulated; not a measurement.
{"material": "amorphous Si₂₆Ge₅Se₅₆S₁₃", "nominal_atomic_percent": {"Ge": 5.0, "S": 13.0, "Se": 56.0, "Si": 26.0}, "how_its_cells_were_made": "A learned potential (a NEP) cooled 6 melts of about 100 atoms (starting temperature 1200 K) at 0.7 K/ps, under 0.3 GPa, and another, PET-MAD, annealed them. VASP, in r²SCAN+rVV10 without spin, then relaxed each glass's atoms and volume at 0 K. The melts were cooled under a load, which was chosen to bring six trial glasses near their measured densities. So fast a quench leaves more disorder than a real glass has, and the composition may really crystallise or unmix.", "cell": "Number 1 of 6. One cell's values scatter about the glass's.", "atoms_in_the_cell": {"Ge": 5, "S": 13, "Se": 56, "Si": 26}, "structure": {"method": "A learned potential's quench, last relaxed in r²SCAN+rVV10 by our DFT code.", "cubic_cell_side_angstrom": 14.62, "positions_angstrom": {"Ge": [[1.95, 2.2, 2.85], [5.32, 0.39, 8.62], [0.99, 10.26, 6.57], [13.66, 7.11, 6.38], [4.53, 4.77, 2.69]], "S": [[2.59, 11.68, 14.49], [9.88, 8.61, 3.71], [5.8, 8.94, 8.81], [6.73, 5.29, 2.75], [12.4, 8.0, 13.38], [7.28, 2.35, 4.47], [8.79, 9.2, 6.99], [7.82, 14.21, 2.53], [3.91, 11.44, 3.22], [9.59, 3.64, 6.94], [12.54, 3.55, 9.18], [2.11, 13.12, 11.37], [1.4, 2.81, 4.91]], "Se": [[10.78, 0.64, 8.19], [10.13, 5.63, 11.23], [6.82, 3.59, 11.53], [6.99, 7.4, 12.15], [1.51, 0.62, 7.88], [14.53, 5.61, 3.19], [5.08, 12.71, 9.17], [5.44, 9.91, 0.21], [13.91, 6.66, 10.32], [10.63, 11.53, 8.35], [4.92, 4.45, 14.04], [2.84, 14.36, 6.04], [10.81, 12.22, 3.7], [0.81, 5.59, 6.9], [2.8, 1.4, 13.55], [8.28, 2.53, 0.88], [7.26, 10.74, 3.89], [12.75, 3.5, 5.71], [7.48, 1.39, 8.85], [1.7, 14.53, 2.34], [9.17, 4.52, 14.48], [4.27, 2.44, 2.41], [1.09, 6.38, 13.29], [13.56, 13.48, 10.01], [0.39, 1.69, 10.52], [4.24, 6.02, 10.56], [6.48, 7.43, 5.32], [2.18, 8.79, 2.06], [7.52, 6.04, 8.64], [5.46, 13.16, 12.94], [3.91, 10.21, 11.31], [10.11, 2.13, 11.63], [13.11, 3.82, 12.72], [11.5, 6.62, 7.3], [14.3, 14.42, 13.65], [3.57, 5.75, 4.63], [13.79, 9.14, 7.56], [0.43, 3.0, 1.21], [4.59, 1.2, 6.5], [1.76, 11.58, 8.35], [11.32, 11.44, 12.43], [4.33, 1.24, 10.6], [10.66, 1.01, 4.39], [9.1, 11.23, 0.84], [8.63, 12.43, 9.27], [13.34, 13.08, 6.54], [7.91, 13.62, 5.96], [10.93, 14.21, 0.45], [2.88, 9.02, 5.87], [1.67, 3.67, 10.69], [10.01, 4.64, 3.43], [0.26, 9.98, 12.13], [13.92, 7.69, 4.1], [3.74, 5.98, 0.82], [13.04, 10.91, 0.85], [0.52, 11.26, 4.48]], "Si": [[1.37, 0.34, 12.16], [8.13, 8.93, 4.99], [11.56, 4.35, 7.45], [5.72, 5.5, 12.22], [1.43, 4.95, 4.78], [8.02, 3.62, 2.88], [4.21, 13.61, 11.09], [11.98, 13.36, 8.34], [8.45, 0.56, 4.39], [10.59, 3.2, 5.09], [8.71, 14.34, 7.99], [4.31, 11.16, 13.22], [11.28, 11.98, 14.6], [3.56, 10.49, 1.31], [6.1, 7.21, 10.02], [1.09, 0.95, 0.38], [9.37, 10.56, 3.12], [9.62, 13.24, 2.02], [11.53, 3.83, 11.06], [14.25, 7.79, 12.27], [0.13, 5.03, 11.71], [8.93, 3.98, 12.28], [0.32, 13.32, 8.17], [7.13, 7.92, 7.47], [2.41, 10.1, 3.91], [12.95, 10.04, 13.32]]}}, "density": {"method": "The volume that VASP's r²SCAN+rVV10 gave after the learned potential's quench.", "known_error": "It was about 4% under the measured density in 32 chalcogenide glasses and films.", "g_per_cm3": 3.15}, "thermal_conductivity": {"method": "Calculated by the harmonic theory of Allen and Feldman, in r²SCAN+rVV10 without spin, by our plane-wave PAW DFT code. That relaxed the cell's atoms again at its volume, to 0.003 eV/Å, and found its force constants by perturbation theory, at 300 eV and Γ. They were interpolated to 4×4×4 wavevectors, with the long-ranged forces of the Born charges. A mode's diffusivity sums its couplings to the others by the heat flux, and we gave that sum's delta function a Gaussian's standard deviation of 0.55 meV, which is four spacings of the lower half of the modes. The modes have Bose–Einstein statistics, and the structure is frozen at every temperature. Anharmonicity, the long free paths of sound waves, any electrons' heat and a film's interfaces are left out.", "known_error": "It usually reads low, and it failed its check on changes. For about 35 chalcogenide glasses and films at room temperature, it gave a median of about 0.75 of the measured value, and 0.6 to 1.15 for eight in ten. Most bulk selenides read about 0.7, as did Ge₂Sb₂Te₅, the best-measured film, while one laboratory's films and two Te-rich glasses mostly read high. It followed the changes among bulk Ge–Ga–Se glasses, but among like tellurides it did worse than assuming none. Other temperatures are unchecked, and many such glasses soften or crystallise below 600 K.", "at_300_k_w_per_m_k": 0.146, "along_x_y_and_z_at_300_k_w_per_m_k": [0.136, 0.131, 0.172], "by_temperature_w_per_m_k": {"100 K": 0.12, "150 K": 0.132, "200 K": 0.139, "250 K": 0.143, "300 K": 0.146, "400 K": 0.15, "500 K": 0.151, "600 K": 0.152}}, "dielectric_response": {"method": "Perturbation theory in r²SCAN+rVV10 by our DFT code, on one shifted k-point, with the ions' part from the harmonic modes at Γ. One soft mode can dominate that part in a cell.", "known_error": "These weren't checked against measurements, and defect levels in a quenched cell's gap can inflate them. In 99 chalcogenide cells the electronic constant was a median 6% above that of a method in VASP, and the static one 9%.", "electronic_dielectric_constant": 4.6, "static_dielectric_constant": 6.19, "mean_born_charges_e": {"Ge": 2.33, "S": -1.36, "Se": -0.95, "Si": 2.28}}, "run_times": ["r²SCAN+rVV10 relaxation, perturbation theory with a field and Allen–Feldman sums in our DFT code (100 atoms): 817 s on 16 vCPUs (AMD EPYC)."]}